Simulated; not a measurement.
{"formula": "FeNiP", "space_group": "I-4m2", "property": "electric field gradients and quadrupole couplings", "method": {"name": "r²SCAN", "program": "our DFT code", "known_error": "In our tests on 74 crystals, none a known magnet or with a U, 83 quadrupole couplings lay typically 10% from the measured ones, but small ones can be far off, and in four salts with nearly degenerate d orbitals Fe's Mössbauer splittings were mostly 1.6 to 3 times too large."}, "notes": ["The gradients are for atoms at rest. Vzz is the tensor's principal value of largest size. A coupling is the size of eQVzz/h, for the isotope's tabulated quadrupole moment Q (Stone, IAEA, INDC(NDS)-0833, 2021).", "The gradient at Ni is less sure than the known error says. In our repeats of gradients over 0.3 × 10²¹ V/m² that passed our other checks, our DFT code's and VASP's sizes differed by over a quarter at 17 of 48 sites of Ni and 12 of 44 of Ir, against 4% of all others.", "The gradients are those of the magnetic state, whose order, uneven filling of the orbitals or slight distortion can give a site a gradient or an asymmetry that the structure's symmetry forbids. Where it makes a site's atoms differ, the largest is given. An NQR line leaves out the hyperfine field of that order, which would split it.", "The remaining notes are on the crystal's structure and ground state.", "r²SCAN puts the magnetic metals Cr, Fe and Co too low in energy beside many of their compounds, so one that has been made can seem unstable, most of all where that element is among its competing phases.", "r²SCAN can give a metal moments that are too large, or that the real one lacks, and can choose the wrong order."], "caution": "Some of these results are doubtful; see the notes after them.", "values": {"sites": {"Fe": {"Vzz_1e21_V_per_m2": -1.96, "asymmetry": 0.0}, "Ni": {"Vzz_1e21_V_per_m2": 1.01, "asymmetry": 0.0, "Vzz_axis": "along c", "isotope": "61Ni", "quadrupole_coupling_size_MHz": 3.96, "highest_NQR_line_MHz": 1.98}, "P": {"Vzz_1e21_V_per_m2": -0.94, "asymmetry": 0.0}}}, "structure": {"cell": {"a": 3.658, "c": 5.421}, "sites": [["Fe", "2a", 0, 0, 0], ["Ni", "2b", 0, 0, 0.5], ["P", "2c", 0, 0.5, 0.25]], "relaxed_in": "r²SCAN", "starting_structure": "a calculated one from the Open Quantum Materials Database"}, "ground_state": {"method": "r²SCAN", "program": "our DFT code", "energy_above_hull_meV_per_atom": 50, "magnetic_order": "antiferromagnetic"}, "notes_on_the_results": {"notes": ["By Löwdin's projections, Ni's d orbitals hold 8.91 electrons, and dxy + dx²−y² − (dxz + dyz)/2 − dz² is −0.01, with z along the axis of Vzz. These counts move charge from anions to cations, so they compare only between sites with like neighbours, and to about 0.03 electron. A positive imbalance makes Vzz more positive, but uneven p orbitals, which aren't counted, often outweigh it.", "At Fe and P, a coarser mesh of k-points may change the gradient by up to a quarter, or by 0.04 × 10²¹ V/m² where it is small.", "The remaining notes are on the crystal's structure and ground state.", "The crystal's relaxation began in space group F-43m with 3 atoms in the primitive cell, and didn't keep that symmetry.", "The crystal lies 50 meV per atom above another structure of this formula, one built by analogy with a form of FeCoP, in space group Pnma.", "Another structure of this formula, one from the Materials Project in space group P-62m, lies 39 meV per atom below the crystal."]}, "run_times": {"this_property": ["Our DFT code, r²SCAN single point with electric field gradients, 2 runs (6 atoms, spin-polarised): 45 s (2,592 k-points) and 76 s (5,324 k-points) on 16 vCPUs (AMD EPYC).", "Our DFT code, r²SCAN single point (6 atoms, 1,210 k-points, spin-polarised): 90 s on 4 vCPUs (AMD EPYC).", "Together these used 38 vCPU-minutes."]}}